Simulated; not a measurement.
{"formula": "ZrVIr", "space_group": "Imma", "property": "orbital make-up of the electronic states", "method": {"name": "r²SCAN, with Löwdin's projections of the states", "program": "our DFT code", "known_error": "In our tests on 61 crystals, our DFT code and VASP agreed within 0.05 eV on a centre and 1 point on a share nine times in ten, but another choice of orbitals often changes a share by 10 to 60% of itself, and typically moves a centre by 0.1 eV, or by 0.3 for an early metal's d and 0.7 for a metal's p."}, "notes": ["Our DFT code projects the states on free atoms' orbitals, made orthogonal by Löwdin's method, and our own script averages over energy, so counts and shares are approximate.", "A shell's centre is the mean energy of the middle 80% of its filled states, over all its element's atoms, and its marks are the means around their 10% and 90% points. Its count includes its share of the bonds, so a formally empty shell has one too.", "Energies are from the Fermi level, and states are counted down to −12 eV, or −17 for Zr 4d and V 3d. A shell may have gaps between its marks, so its centre is a mean and needn't be a level. Weight in a distant band can pull a mark far out, and the centre too.", "Densities of states are of both spins, and are converged to about 5%, except beside narrow peaks and in dips. Those at the Fermi level are averaged over about 0.1 eV, so beside a steep edge they take in its tail.", "The rest of the states lies in shells that aren't named, such as most elements' outer s, or in no orbital, as between the atoms. Most metals' empty p shells aren't projected on, so their neighbours' counts and shares take in part of that weight.", "These states are calculated without spin–orbit coupling, which would split Ir 5d."], "values": {"filled_shells": {"Zr 4d": {"electrons_per_atom": 3.1, "centre_eV": -2.33, "lower_mark_eV": -4.9, "upper_mark_eV": -0.5}, "V 3d": {"electrons_per_atom": 3.9, "centre_eV": -1.87, "lower_mark_eV": -4.5, "upper_mark_eV": -0.4}, "Ir 5d": {"electrons_per_atom": 7.9, "centre_eV": -3.67, "lower_mark_eV": -5.1, "upper_mark_eV": -1.7}}, "states_at_the_fermi_level_per_eV_per_atom": 0.63, "mean_states_per_eV_per_atom_in_ranges_from_the_fermi_level": {"−1.5 to 0 eV": 0.95, "−0.3 to 0 eV": 0.69, "0 to 0.3 eV": 0.78, "0 to 1.5 eV": 1.06}, "shares_at_the_fermi_level_percent": {"V 3d": 45, "Zr 4d": 28, "Ir 5d": 16, "the rest": 11}, "states_at_the_fermi_level_per_eV_per_atom_of_its_element": {"Zr 4d": 0.53, "V 3d": 0.86, "Ir 5d": 0.3}}, "structure": {"cell": {"a": 4.991, "b": 5.457, "c": 7.23}, "sites": [["Zr", "4e", 0, 0.25, 0.6231], ["V", "4c", 0.25, 0.25, 0.25], ["Ir", "4a", 0, 0, 0]], "relaxed_in": "r²SCAN", "starting_structure": "a calculated one from the Alexandria database"}, "ground_state": {"method": "r²SCAN", "program": "our DFT code", "energy_above_hull_meV_per_atom": 0, "magnetic_order": "none"}, "notes_on_the_results": {"notes": ["Within 1.5 eV of the Fermi level the density of states, per eV and atom and averaged over about 0.1 eV, is highest (1.56) at −1.35 eV. It stays above half of that from −2.18 to −0.28 eV, which reaches beyond those 1.5 eV. Within 1.5 eV of the Fermi level it is lowest (0.63) at −0.05 eV."]}, "run_times": {"this_property": ["Our DFT code, r²SCAN single point with density of states (6 atoms, 9×9×9 k-mesh, 16×16×16 k-mesh for the density of states): 18 s on 16 vCPUs (AMD EPYC)."]}}